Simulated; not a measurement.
{"formula": "NbBr5", "space_group": "P-1", "property": "relaxed structure and ground state", "method": {"name": "PBE+D3", "program": "dft", "in_general": "The crystal is relaxed with density functional theory in a plane-wave PAW code, using PBE+D3, with spin. That is PBE, a GGA functional, with the D3(BJ) correction for dispersion forces. DFT starts from a learned potential's guess (PET-MAD or PET-OMat) where that lies near the starting structure, and from the starting structure too where the guess goes far. A few collinear magnetic orders are tried wherever a moment survives, and the relaxation keeps the starting symmetry unless such an order lowers it. All this is at 0 K, for perfectly ordered crystals, without zero-point energy, spin–orbit coupling or a Hubbard U."}, "values": {"volume_Å3_per_atom": 30.87, "density_g_per_cm3": 4.41, "formation_energy_eV_per_atom": -0.834, "band_gap_eV": 1.52, "least_direct_gap_eV": 1.6, "magnetic_order": "none"}, "structure": {"cell": {"a": 6.505, "b": 7.086, "c": 9.631, "alpha": 108.94, "beta": 90.92, "gamma": 116.08}, "sites": [["Nb", "2i", 0.107, 0.2217, 0.2232], ["Br", "2i", 0.0766, 0.8144, 0.5624], ["Br", "2i", 0.1237, 0.6162, 0.8523], ["Br", "2i", 0.2472, 0.1866, 0.9546], ["Br", "2i", 0.3098, 0.0039, 0.2476], ["Br", "2i", 0.4559, 0.5847, 0.3339]], "relaxed_in": "PBE+D3", "starting_structure": "a measured one from the Crystallography Open Database", "before_relaxation": {"space_group": "P-1", "cell": {"a": 6.461, "b": 7.031, "c": 9.584, "alpha": 108.84, "beta": 90.89, "gamma": 116.16}, "sites": [["Nb", "2i", 0.1066, 0.2225, 0.2237], ["Br", "2i", 0.0778, 0.815, 0.5637], ["Br", "2i", 0.1233, 0.6183, 0.8526], ["Br", "2i", 0.2479, 0.1873, 0.9552], ["Br", "2i", 0.3074, 0.0057, 0.2482], ["Br", "2i", 0.4542, 0.5844, 0.3336]]}}, "measured": ["Measured at 215 K: a = 6.461 Å, b = 7.031 Å, c = 9.584 Å, α = 108.84°, β = 90.89° and γ = 116.16° (Tragl and Meyer, Zeitschrift für Kristallographie - New Crystal Structures 222, 161, 2007; COD 8102968). The relaxed volume is 2.0% larger. In the measured cell, the relaxed fractional coordinates put every atom within 0.03 Å of its measured place."], "notes_on_the_results": {"notes": ["Relaxed NbBr₅: space group P-1, 12 atoms in the primitive cell, 30.87 Å³ per atom, 4.41 g/cm³", "Neighbours: Nb has 6 Br at 2.43 to 2.73 Å [NbBr₆ octahedron, uneven bonds, angles 80 to 102°]. Br1 has 1 Nb at 2.43 Å. Br2 has 1 Nb at 2.47 Å. Br3 has 2 Nb at 2.72 and 2.73 Å (100° apart). Br4 has 1 Nb at 2.49 Å. Br5 has 1 Nb at 2.43 Å.", "The strongest bonds, judged by their lengths, form separate Nb₂Br₁₀ groups, and the shortest contact between those is Br–Br at 3.70 Å.", "Formation energy: −0.834 eV per atom, from bcc Nb (space group Im-3m) and solid Br₂ (space group Cmce).", "Magnetism: no moments survive from a start with parallel spins.", "Band gap (PBE+D3): 1.52 eV, indirect, from a point near k = (0.14, −0.14, 0.04) to a point near k = (0.28, 0.19, −0.34). The least direct gap is 1.60 eV, at a point near k = (−0.19, 0.14, 0.01). Here k is in the reciprocal axes of the conventional cell."]}, "run_times": {"this_calculation": ["PBE+D3 single point (12 atoms, 24 k-points, spin-polarised): 25 s on 4 vCPUs (AMD EPYC).", "PBE+D3 relaxation (12 atoms, 24 k-points, 8 steps): 17 s on 4 vCPUs (AMD EPYC).", "PBE+D3 relaxation (12 atoms, 120 k-points, 2 steps): 9 s on 16 vCPUs (Intel Xeon).", "PBE+D3 single point with band energies (12 atoms, 32 k-points, bands at 132 k-points): 7 s on 16 vCPUs (AMD EPYC).", "PBE+D3 single point with band energies, 2 runs (12 atoms, 32 k-points): 10 s (bands at 30 k-points) and 19 s (bands at 31 k-points) on 4 vCPUs (AMD EPYC).", "s-dftd3, D3 dispersion energies at several volumes (12 atoms): 1 s on 4 vCPUs (Intel Xeon).", "Together these used 9.1 vCPU-minutes."]}}